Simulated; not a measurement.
{"formula": "Cu7Au3Ga4", "space_group": "C2/m", "property": "orbital make-up of the electronic states", "method": {"name": "r²SCAN, with Löwdin's projections of the states", "program": "our DFT code", "known_error": "In our tests on 61 crystals, our DFT code and VASP agreed within 0.05 eV on a centre and 1 point on a share nine times in ten, but another choice of orbitals often changes a share by 10 to 60% of itself, and typically moves a centre by 0.1 eV, or by 0.3 for an early metal's d and 0.7 for a metal's p."}, "notes": ["Our DFT code projects the states on free atoms' orbitals, made orthogonal by Löwdin's method, and our own script averages over energy, so counts and shares are approximate.", "A shell's centre is the mean energy of the middle 80% of its filled states, over all its element's atoms, and its marks are the means around their 10% and 90% points. Its count includes its share of the bonds, so a formally empty shell has one too.", "Energies are from the Fermi level, and states are counted down to −12 eV, or −17 for Ga 4s and Ga 4p. A shell may have gaps between its marks, so its centre is a mean and needn't be a level. Weight in a distant band can pull a mark far out, and the centre too.", "Densities of states are of both spins, and are converged to about 5%, except beside narrow peaks and in dips. Those at the Fermi level are averaged over about 0.1 eV, so beside a steep edge they take in its tail.", "The rest of the states lies in shells that aren't named, such as most elements' outer s, or in no orbital, as between the atoms. Most metals' empty p shells aren't projected on, so their neighbours' counts and shares take in part of that weight.", "These states are calculated without spin–orbit coupling, which would split Au 5d."], "values": {"filled_shells": {"Cu 3d": {"electrons_per_atom": 9.8, "centre_eV": -3.19, "lower_mark_eV": -4.7, "upper_mark_eV": -2.1}, "Au 5d": {"electrons_per_atom": 9.6, "centre_eV": -5.21, "lower_mark_eV": -6.7, "upper_mark_eV": -3.0}, "Ga 4s": {"electrons_per_atom": 1.4, "centre_eV": -6.94, "lower_mark_eV": -9.9, "upper_mark_eV": -1.4}, "Ga 4p": {"electrons_per_atom": 2.6, "centre_eV": -4.03, "lower_mark_eV": -7.9, "upper_mark_eV": -0.6}}, "states_at_the_fermi_level_per_eV_per_atom": 0.28, "mean_states_per_eV_per_atom_in_ranges_from_the_fermi_level": {"−1.5 to 0 eV": 0.35, "−0.3 to 0 eV": 0.29, "0 to 0.3 eV": 0.26, "0 to 1.5 eV": 0.22}, "shares_at_the_fermi_level_percent": {"Ga 4p": 42, "Cu 3d": 18, "Ga 4s": 9, "Au 5d": 8, "the rest": 23}, "states_at_the_fermi_level_per_eV_per_atom_of_its_element": {"Cu 3d": 0.1, "Au 5d": 0.099, "Ga 4s": 0.088, "Ga 4p": 0.4}}, "structure": {"cell": {"a": 12.295, "b": 4.071, "c": 9.821, "beta": 127.1}, "sites": [["Cu", "2a", 0, 0, 0], ["Cu", "4i", 0.1819, 0, 0.9234], ["Cu", "4i", 0.3412, 0, 0.5068], ["Cu", "4i", 0.4418, 0, 0.0877], ["Au", "2c", 0, 0, 0.5], ["Au", "4i", 0.2927, 0, 0.7416], ["Ga", "4i", 0.0754, 0, 0.2945], ["Ga", "4i", 0.3509, 0, 0.2558]], "relaxed_in": "r²SCAN", "starting_structure": "a calculated one from the Alexandria database"}, "ground_state": {"method": "r²SCAN", "program": "our DFT code", "energy_above_hull_meV_per_atom": 58, "magnetic_order": "none"}, "notes_on_the_results": {"notes": ["Within 1.5 eV of the Fermi level the density of states, per eV and atom and averaged over about 0.1 eV, is highest (0.43) at the lower end of that range. Within 1.5 eV of the Fermi level it is lowest (0.19) at +1.00 eV."]}, "run_times": {"this_property": ["Our DFT code, r²SCAN single point with density of states (14 atoms, 10×10×10 k-mesh, 18×18×18 k-mesh for the density of states): 6.7 min on 16 vCPUs (Intel Xeon)."]}}